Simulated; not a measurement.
{"formula": "C20H11NO2", "space_group": "C2/c", "property": "spin–orbit splittings at the band edges", "method": {"name": "r²SCAN with spin–orbit coupling", "program": "dft", "known_error": "In our tests on 11 semiconductors with no atom heavier than tellurium, r²SCAN's split-off energies were typically 5% under the measured ones (in Carrier and Wei, arXiv:cond-mat/0403409), while its gaps are usually too narrow, and its spin splittings have had only one test against measurement (Sakano et al., arXiv:1205.3005)."}, "notes": ["The bands, and so the gap, were made self-consistent with spin–orbit coupling, with no atom moved.", "The crystal has an inversion, which with time reversal keeps every level twofold, so no band's spins are split.", "Coordinates of k are in the reciprocal axes of the conventional cell.", "The remaining notes are on the crystal's structure and ground state.", "In a crystal of molecules, the gap in r²SCAN+rVV10 was typically 35 to 45% narrower than by G₀W₀ in our tests."], "structure": {"cell": {"a": 9.021, "b": 13.331, "c": 10.435, "beta": 90.28}, "sites": [["C", "4e", 0, 0.1322, 0.25], ["C", "4e", 0, 0.3432, 0.25], ["C", "8f", 0.0599, 0.4057, 0.8811], ["C", "8f", 0.0932, 0.4976, 0.3372], ["C", "8f", 0.1201, 0.185, 0.2984], ["C", "8f", 0.1212, 0.2895, 0.3014], ["C", "8f", 0.1505, 0.3597, 0.9708], ["C", "8f", 0.1919, 0.0034, 0.5219], ["C", "8f", 0.2174, 0.4477, 0.3886], ["C", "8f", 0.2234, 0.0924, 0.9805], ["C", "8f", 0.247, 0.3421, 0.3593], ["H", "4e", 0, 0.0509, 0.25], ["H", "8f", 0.0375, 0.3657, 0.6513], ["H", "8f", 0.0978, 0.0451, 0.4856], ["H", "8f", 0.1194, 0.2857, 1.0041], ["H", "8f", 0.1515, 0.1294, 0.9115], ["H", "8f", 0.2162, 0.1468, 0.337], ["O", "8f", 0.1359, 0.2, 0.612], ["N", "4e", 0, 0.4471, 0.25]], "relaxed_in": "r²SCAN+rVV10", "starting_structure": "a measured one from the Crystallography Open Database"}, "values": {"r²SCAN_gap_without_the_coupling_eV": 2.06, "r²SCAN_gap_with_the_coupling_eV": 2.06, "valence_top_at": "Γ", "conduction_bottom_at": "near k = (0.67, 0, 0.42)", "valence_spin_splitting_meV": 0, "valence_spin_splitting_coefficient_α_eV_Å": 0, "conduction_spin_splitting_meV": 0, "conduction_spin_splitting_coefficient_α_eV_Å": 0}, "ground_state": {"method": "r²SCAN+rVV10", "program": "dft", "energy_above_hull_meV_per_atom": 202, "magnetic_order": "none"}, "notes_on_the_results": {"notes": ["Without the coupling, neither edge is a threefold level that lies clear of the other bands, so no split-off energy is given.", "The remaining notes are on the crystal's structure and ground state.", "Its volume ends 6% smaller than in the measured structure from which it began. The calculation leaves out thermal and zero-point expansion."]}, "run_times": {"this_property": ["r²SCAN single point, 2 runs (68 atoms): 16 s (18 k-points) and 17 s (63 k-points) on 16 vCPUs (Intel Xeon).", "r²SCAN single point with band energies, 2 runs (68 atoms, 18 k-points): 20 s (bands at 52 k-points) and 22 s (bands at 15 k-points) on 16 vCPUs (Intel Xeon).", "r²SCAN+SOC single point with band energies (68 atoms, 18 k-points, with a search for the band edges over many further k-points): 13 s on 16 vCPUs (AMD EPYC).", "Together these used 23 vCPU-minutes."]}}